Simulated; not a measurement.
{"property": "core-level binding energies and their shifts (XPS)", "surface": "bare RuAl(110)", "species": "Si(OEt)4 (tetraethoxysilane), adsorbed whole. Its Si is bonded to 1 Ru of the surface; 2 of its O are each bonded to 1 Al of the surface; 1 of its O is bonded to 1 Ru of the surface.", "structure_from": "r²SCAN+rVV10 in our DFT code relaxed it, after a search with a learned potential. It's the lowest structure found in which the adsorbate stays whole, but the search also met a lower product of a reaction. In that functional it lies at -2.06 eV from the clean slab and the free adsorbate.", "series": ["Core levels after adsorption of the compounds SiX4 on bare RuAl(110), changing the ligands", "Core levels after adsorption of Si(OEt)4 on bare silicides and aluminides, changing the compound"], "slab": "The slab was cut from the bulk crystal, with 4 atomic layers. The lowest 2 are held at the bulk's places. Here its cell has 32 Ru, 32 Al, Si, 8 C, 4 O and 20 H in all, on 1.00 nm², which makes 1.00 of the added species per nm².", "definition": "A binding energy is the energy that takes one electron out of that atom's core shell, with the other electrons relaxed and the nuclei held, as in the main line of an X-ray photoelectron spectrum (XPS). It counts from the Fermi level. For a shift from a gas, the clean face's work function is added. A shift is this line less the other, so that a positive one is a higher binding energy. Its initial-state part is the change in the depth of the shell's Kohn–Sham level without a hole, and its final-state part is the rest, which is negative where the hole is better screened. Satellites, multiplets and vibrations are left out.", "method": "Plane-wave PAW DFT in VASP 6.6.1, in r²SCAN, RPBE and PBEsol, all on that one structure, with a cutoff of 450 eV, real-space projectors, Gaussian smearing of 0.15 eV, a Γ-centred 3×3 mesh, and the Coulomb kernel cut off across the vacuum. The PAW files are Ru, Al_GW, Si_GW, C, O and H. Each energy is the difference of two self-consistent total energies, with and without the hole (ΔSCF). The hole is spherical and has no spin, and the rest of the core is frozen. The runs have no spin. The electron goes to the Fermi level. Our own classical correction, for a charge and its mirror image with the calculated dipole, takes out the repulsion of the hole's periodic images. Charges are Bader's, from critic2, and count the hole's own. They're only a rough guide to a shift, since a hole makes its atom's basin swell, and the border between two atoms of one element moves easily. So a species' gain of Bader electrons overstates what the hole draws from the slab, most of all where its atom is bonded to the surface. A bond here is a distance within about 0.4 Å of the sum of two covalent radii.", "scale": "The calculation gives only differences, so each functional is made to match one measured line of each element, which no shift depends on: Si 2p3/2 at 107.1 eV in SiH4 gas (our estimate from the 107.3 eV that Ozaki et al., 2016 give for Si 2p, which we take for the doublet's centre); O 1s at 539.9 eV in H2O gas (as given by Ozaki et al., 2016); C 1s at 290.84 eV in CH4 gas (as given by Wang and Chong, 2025); Ru 3d5/2 at 280 eV from the Fermi level in ruthenium (as given by the X-Ray Data Booklet); Al 2p3/2 at 72.7 eV from the Fermi level in aluminium (as given by Preobrajenski et al., 2021).", "known_errors": "Our lab check was on faces of metals, clean and with atoms or small molecules. r²SCAN missed 19 measured shifts of the substrate's own top atoms by 0.07 eV on average, or 20% of their mean size (RPBE by 0.06 eV and PBEsol by 0.06 eV), and by 0.1 at most, and had the right sign in 15 of the 15 of 0.2 eV or more. It missed 34 binding energies by 0.20 eV on average, or 0.05% (RPBE by 0.26 eV and PBEsol by 0.27 eV), and by 0.7 at most. In a change of those from one species or surface to another it missed by 0.29 eV, or 23% of the changes' mean size. That met our own marks. It had no case like this one, with such a species on this sort of substrate, so these values' errors may be larger. The scale of Ru and Al is set in a metallic crystal, and carries over to other materials less well. On such scales r²SCAN's binding energies of gases were off from measurements by -0.1 to +0.1 eV for Sn, -1.2 to -0.3 eV for Ti, -1.1 to -0.3 eV for Cr, +0.3 to +0.4 eV for Fe and +0.2 to +0.9 eV for Co (at most 0.3%), and no other element was tested. A distance between such a line and another element's has that error too, and shifts between like compounds should be surer. On the molecules by which we chose the PAW files, r²SCAN's shifts differed on average from those of all-electron PySCF, whose whole core relaxes, by 0.18 eV for Si (7%; 6 molecules; 0.11 eV in the final-state part alone), 0.03 eV for O (2%; 8 molecules; 0.05 eV in the final-state part alone), 0.05 eV for C (1%; 10 molecules; 0.03 eV in the final-state part alone), 0.34 eV for Ru (5%; 3 molecules; 0.07 eV in the final-state part alone) and 0.15 eV for Al (6%; 6 molecules; 0.09 eV in the final-state part alone). In tests on Al, Cu or Ru, a line moved by 0.02 eV on average and 0.07 at most with the holes twice as far apart, at the same coverage (6 holes, in PBEsol); by 0.01 eV on average and 0.02 at most with a finer k-mesh (6 holes, in PBEsol); by 0.04 eV on average and 0.14 at most with a cutoff of 600 eV and exact projectors (6 holes, in r²SCAN). At the top of a tall species the holes' distance moved one by 0.11 eV. No thicker slab of a metal was tested. No shift of a surface species from a free molecule was checked against measurements, and such a one also has the error of the face's vacuum level. The lines are for this coverage, and include the field of the species in the other cells. In three PBEsol tests outside metals, a quarter of the coverage moved a line by 0.14 to 0.37 eV, or 14 to 27% of the species' change to the vacuum level. A line also depends on its structure: bonds 0.02 Å shorter moved one molecule's Hf 4f by 0.22 eV.", "substrate": {"about": "Its own lines are of a hole in a supercell of 128 atoms of the bulk crystal, at the slab's calculated lattice. The scales' crystals have lattices of their own, so even a pure metal's line can differ a little from the one that sets its scale.", "binding_energy_eV": {"Ru 3d5/2": {"r²SCAN": 278.67, "RPBE": 278.71, "PBEsol": 278.68}, "Al 2p3/2": {"r²SCAN": 71.62, "RPBE": 71.71, "PBEsol": 71.67}}, "clean_face's_work_function_eV": {"r²SCAN": 4.75, "RPBE": 4.58, "PBEsol": 4.8}, "work_function_with_the_species_in_r²SCAN_eV": 3.56}, "lines": [{"line": "Si 2p3/2", "atom": "Si1", "which_is": "Si in Si(OEt)4, bonded to 4 O, and to Ru of the surface", "atoms_like_it_with_itself": 1, "bond_lengths_ang": {"O": [1.66, 1.72, 1.9, 1.91], "surface Ru": [2.4]}, "height_over_the_clean_face's_outermost_heavy_atom_ang": 2.0, "binding_energy_eV": {"r²SCAN": 101.27, "RPBE": 101.23, "PBEsol": 101.21}, "shifts": [{"from": "free Si(OEt)4's Si bonded to 4 O", "eV": {"r²SCAN": -1.48, "RPBE": -1.49, "PBEsol": -1.35}, "initial-state_part_in_r²SCAN_eV": 1.42, "final-state_part_in_r²SCAN_eV": -2.9}], "in_r²SCAN": {"bader_charge_without_and_with_the_hole_e": [2.46, 2.12], "species'_gain_of_bader_electrons_with_the_hole": 1.02, "correction_for_the_hole's_images_already_included_eV": -0.01}}, {"line": "O 1s", "atom": "O2", "which_is": "O in Si(OEt)4, bonded to C and Si, and to Al of the surface", "atoms_like_it_with_itself": 2, "bond_lengths_ang": {"C": [1.43], "Si": [1.9], "surface Al": [1.89]}, "height_over_the_clean_face's_outermost_heavy_atom_ang": 2.0, "binding_energy_eV": {"r²SCAN": 531.49, "RPBE": 531.47, "PBEsol": 531.62}, "shifts": [{"from": "free Si(OEt)4's O bonded to C and Si", "eV": {"r²SCAN": -1.32, "RPBE": -1.38, "PBEsol": -1.25}, "initial-state_part_in_r²SCAN_eV": 1.42, "final-state_part_in_r²SCAN_eV": -2.74}], "in_r²SCAN": {"bader_charge_without_and_with_the_hole_e": [-1.43, -0.87], "species'_gain_of_bader_electrons_with_the_hole": 0.55, "correction_for_the_hole's_images_already_included_eV": -0.02}}, {"line": "C 1s", "atom": "C3", "which_is": "C in Si(OEt)4, bonded to 2 H, O and C", "atoms_like_it_with_itself": 4, "bond_lengths_ang": {"H": [1.09, 1.1], "O": [1.43], "C": [1.51]}, "height_over_the_clean_face's_outermost_heavy_atom_ang": 3.0, "binding_energy_eV": {"r²SCAN": 286.16, "RPBE": 286.08, "PBEsol": 286.07}, "shifts": [{"from": "free Si(OEt)4's C bonded to 2 H, O and C", "eV": {"r²SCAN": -1.09, "RPBE": -1.21, "PBEsol": -1.12}, "initial-state_part_in_r²SCAN_eV": 1.18, "final-state_part_in_r²SCAN_eV": -2.27}], "in_r²SCAN": {"bader_charge_without_and_with_the_hole_e": [0.48, -0.61], "species'_gain_of_bader_electrons_with_the_hole": 0.55, "range_of_the_like_atoms'_initial-state_shifts_from_this_one_eV": [-0.22, 0.2], "correction_for_the_hole's_images_already_included_eV": -0.04}}, {"line": "O 1s", "atom": "O4", "which_is": "O in Si(OEt)4, bonded to C and Si, and to Ru of the surface", "atoms_like_it_with_itself": 1, "bond_lengths_ang": {"C": [1.43], "Si": [1.72], "surface Ru": [2.23]}, "height_over_the_clean_face's_outermost_heavy_atom_ang": 2.3, "binding_energy_eV": {"r²SCAN": 531.93, "RPBE": 531.9, "PBEsol": 532.07}, "shifts": [{"from": "free Si(OEt)4's O bonded to C and Si", "eV": {"r²SCAN": -0.88, "RPBE": -0.95, "PBEsol": -0.8}, "initial-state_part_in_r²SCAN_eV": 1.68, "final-state_part_in_r²SCAN_eV": -2.56}], "in_r²SCAN": {"bader_charge_without_and_with_the_hole_e": [-1.33, -0.81], "species'_gain_of_bader_electrons_with_the_hole": 0.58, "correction_for_the_hole's_images_already_included_eV": -0.03}}, {"line": "O 1s", "atom": "O5", "which_is": "O in Si(OEt)4, bonded to C and Si", "atoms_like_it_with_itself": 1, "bond_lengths_ang": {"C": [1.42], "Si": [1.66]}, "height_over_the_clean_face's_outermost_heavy_atom_ang": 3.5, "binding_energy_eV": {"r²SCAN": 531.76, "RPBE": 531.72, "PBEsol": 531.84}, "shifts": [{"from": "free Si(OEt)4's O bonded to C and Si", "eV": {"r²SCAN": -1.05, "RPBE": -1.13, "PBEsol": -1.03}, "initial-state_part_in_r²SCAN_eV": 0.9, "final-state_part_in_r²SCAN_eV": -1.95}], "in_r²SCAN": {"bader_charge_without_and_with_the_hole_e": [-1.38, -0.8], "species'_gain_of_bader_electrons_with_the_hole": 0.65, "correction_for_the_hole's_images_already_included_eV": -0.09}}, {"line": "C 1s", "atom": "C6", "which_is": "C in Si(OEt)4, bonded to 3 H and C", "atoms_like_it_with_itself": 1, "bond_lengths_ang": {"H": [1.09, 1.09, 1.09], "C": [1.51]}, "height_over_the_clean_face's_outermost_heavy_atom_ang": 4.0, "doubt": "With a hole in every cell the work function is under 2 eV, so the species probably draws too many electrons. In one such test, putting the holes twice as far apart cut those by 30%, and the line by 0.11 eV. The hole draws much of an electron from the slab, although it lies over 4 Å above the surface. That state may be weak in a spectrum, whose main line would then lie higher.", "binding_energy_eV": {"r²SCAN": 285.04, "RPBE": 285.07, "PBEsol": 284.99}, "shifts": [{"from": "free Si(OEt)4's C bonded to 3 H and C", "eV": {"r²SCAN": -0.64, "RPBE": -0.72, "PBEsol": -0.65}, "initial-state_part_in_r²SCAN_eV": 0.96, "final-state_part_in_r²SCAN_eV": -1.6}], "in_r²SCAN": {"bader_charge_without_and_with_the_hole_e": [0.05, -1.09], "species'_gain_of_bader_electrons_with_the_hole": 0.49, "correction_for_the_hole's_images_already_included_eV": -0.16}}, {"line": "C 1s", "atom": "C7", "which_is": "C in Si(OEt)4, bonded to 3 H and C", "atoms_like_it_with_itself": 3, "bond_lengths_ang": {"H": [1.09, 1.09, 1.1], "C": [1.51]}, "height_over_the_clean_face's_outermost_heavy_atom_ang": 3.3, "binding_energy_eV": {"r²SCAN": 284.81, "RPBE": 284.8, "PBEsol": 284.73}, "shifts": [{"from": "free Si(OEt)4's C bonded to 3 H and C", "eV": {"r²SCAN": -0.87, "RPBE": -1.0, "PBEsol": -0.91}, "initial-state_part_in_r²SCAN_eV": 1.36, "final-state_part_in_r²SCAN_eV": -2.23}], "in_r²SCAN": {"bader_charge_without_and_with_the_hole_e": [0.08, -1.11], "species'_gain_of_bader_electrons_with_the_hole": 0.49, "correction_for_the_hole's_images_already_included_eV": -0.06}}, {"line": "Ru 3d5/2", "atom": "Ru8", "which_is": "surface Ru bonded to 6 Al and 4 Ru, and to Si of the species", "atoms_like_it_with_itself": 1, "bond_lengths_ang": {"Al": [2.58, 2.59, 2.6, 2.6, 2.62, 2.63], "Ru": [2.81, 2.88, 2.93, 3.1], "species Si": [2.4]}, "height_over_the_clean_face's_outermost_heavy_atom_ang": 0.0, "binding_energy_eV": {"r²SCAN": 278.72, "RPBE": 278.75, "PBEsol": 278.73}, "shifts": [{"from": "the substrate's own line", "eV": {"r²SCAN": 0.05, "RPBE": 0.05, "PBEsol": 0.04}, "initial-state_part_in_r²SCAN_eV": 0.07, "final-state_part_in_r²SCAN_eV": -0.02}], "in_r²SCAN": {"bader_charge_without_and_with_the_hole_e": [-1.72, -1.66], "correction_for_the_hole's_images_already_included_eV": 0.0}}, {"line": "Al 2p3/2", "atom": "Al9", "which_is": "surface Al bonded to 6 Ru and Al, and to O of the species", "atoms_like_it_with_itself": 2, "bond_lengths_ang": {"Ru": [2.59, 2.6, 2.6, 2.62, 2.62, 2.66], "Al": [2.94], "species O": [1.89]}, "height_over_the_clean_face's_outermost_heavy_atom_ang": 0.1, "binding_energy_eV": {"r²SCAN": 72.21, "RPBE": 72.28, "PBEsol": 72.23}, "shifts": [{"from": "the substrate's own line", "eV": {"r²SCAN": 0.59, "RPBE": 0.57, "PBEsol": 0.56}, "initial-state_part_in_r²SCAN_eV": 0.62, "final-state_part_in_r²SCAN_eV": -0.03}], "in_r²SCAN": {"bader_charge_without_and_with_the_hole_e": [1.99, 0.78], "correction_for_the_hole's_images_already_included_eV": 0.0}}, {"line": "Ru 3d5/2", "atom": "Ru10", "which_is": "surface Ru bonded to 6 Al and 4 Ru, and to O of the species", "atoms_like_it_with_itself": 1, "bond_lengths_ang": {"Al": [2.55, 2.57, 2.58, 2.61, 2.62, 2.63], "Ru": [2.92, 2.97, 3.0, 3.1], "species O": [2.23]}, "height_over_the_clean_face's_outermost_heavy_atom_ang": 0.0, "binding_energy_eV": {"r²SCAN": 278.71, "RPBE": 278.75, "PBEsol": 278.74}, "shifts": [{"from": "the substrate's own line", "eV": {"r²SCAN": 0.05, "RPBE": 0.04, "PBEsol": 0.06}, "initial-state_part_in_r²SCAN_eV": 0.14, "final-state_part_in_r²SCAN_eV": -0.09}], "in_r²SCAN": {"bader_charge_without_and_with_the_hole_e": [-1.54, -1.41], "correction_for_the_hole's_images_already_included_eV": 0.0}}], "agreement_of_the_functionals": {"shifts_whose_sign_they_agree_on": 8, "shifts_whose_sign_they_disagree_on": 0, "other_shifts_within_0.1_eV_of_zero_in_one_or_more": 2, "their_mean_span": "0.09 eV, or 11% of the shifts' mean size"}, "clean_face's_top_atoms'_binding_energies_in_r²SCAN_eV": ["Ru bonded to 6 Al and 4 Ru, 0.0 Å deep: 278.53", "Al bonded to 6 Ru and 4 Al, 0.0 Å deep: 71.71", "Al bonded to 8 Ru and 6 Al, 2.1 Å deep: 71.68", "Ru bonded to 8 Al and 6 Ru, 2.1 Å deep: 278.81"], "structure": {"about": "In Å, with z along the outward normal. The atoms with lines are numbered, and the rest of the species and the slab's nearest atoms follow.", "cell_ang": [[11.907, 0.0, 0.0], [-5.954, 8.42, 0.0], [0.0, 0.0, 22.0]], "atoms": ["Si1 0.00 0.00 0.00", "O2 -0.04 -1.90 -0.07", "C3 0.40 -2.78 0.97", "O4 1.70 -0.15 0.23", "O5 -0.70 0.09 1.50", "C6 -3.04 0.47 2.01", "C7 0.73 3.88 1.22", "Ru8 -1.21 0.00 -2.08", "Al9 0.30 -2.14 -1.92", "Ru10 1.89 -0.07 -1.99", "C -0.58 -3.91 1.13", "H -0.67 -4.48 0.18", "H -1.57 -3.54 1.41", "H -0.24 -4.62 1.89", "H 1.40 -3.16 0.71", "H 0.49 -2.19 1.89", "C -1.93 -0.55 1.84", "H -3.96 -0.03 2.31", "H -2.78 1.20 2.78", "H -3.22 0.99 1.07", "H -1.76 -1.10 2.78", "H -2.21 -1.27 1.07", "C 3.89 -0.03 1.21", "C 2.52 0.60 1.13", "H 3.84 -1.08 1.49", "H 4.40 0.03 0.22", "H 4.51 0.51 1.92", "H 2.03 0.58 2.11", "H 2.58 1.64 0.80", "C -0.34 2.94 0.70", "O 0.25 1.89 -0.06", "H 1.36 4.24 0.39", "H 0.28 4.76 1.69", "H 1.38 3.38 1.94", "H -0.93 2.50 1.50", "H -1.05 3.51 0.05", "Al 0.36 2.07 -1.94", "Ru -1.13 4.22 -2.04", "Ru -1.11 -4.33 -2.02", "Ru 4.81 -0.04 -2.03", "Ru -4.14 -4.22 -2.05", "Al 3.33 -2.17 -2.07", "Al 3.32 2.07 -2.08", "Al 0.37 -0.04 -4.12", "Al 3.33 -0.05 -4.14", "Ru 1.80 -4.25 -2.08", "Al -2.67 2.13 -2.06", "Ru -1.14 -2.13 -4.09", "Al -2.69 -0.04 -4.21", "Al -2.64 -2.20 -2.05", "Ru 1.81 -2.14 -4.11", "Ru -4.01 -0.05 -2.04", "Ru -1.14 2.05 -4.09", "Ru 1.82 2.05 -4.11", "Al 0.33 -4.25 -4.15", "Al 6.33 2.00 -2.05", "Al 6.32 -2.09 -2.04"]}, "run_times": ["the ground state of a slab in VASP, in PBEsol and then RPBE and then r²SCAN (97 atoms): 1,732 s on 16 vCPUs (AMD EPYC).", "a core hole of a slab in VASP, in PBEsol and then RPBE and then r²SCAN, 10 runs (97 atoms): 875 to 1,656 s each on 16 vCPUs (AMD EPYC, Intel Xeon)."]}